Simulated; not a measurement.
{"film": "amorphous In–Ga oxide (In:Ga = 3:1)", "defect": "an oxygen vacancy", "method": "Plane-wave PAW DFT in VASP 6.6.1, with the potentials In_d, Ga_d_GW, Zn, O and H, at 450 eV, in a periodic amorphous cell of about 72 metal atoms, made self-consistent at the one k-point (¼, ¼, ¼). Each run begins with a rough one in PBEsol, which in a charged cell gives a BRMIX warning, as it starts from neutral atoms. Every run is a single point at a structure that r²SCAN relaxed in our DFT code, in a cell that a learned potential had quenched. A defect's structure is a minimum from a search about one site. It needn't be the lowest there, nor its charge the stable one. The cell has one defect for about 100 O, and a uniform background cancels any charge. Its O are matched to the perfect film's by the least movement, which also names any vacant site, and a distance from the defect is from the nearest of that site and its H. r²SCAN and LAK are meta-GGAs, and HSE06 is a screened hybrid. A quadrupole coupling, as NMR sees it, is C_Q = eQV_zz/h, where V_zz is the largest principal value in size of the electric field gradient at the nucleus, with the atoms at rest and no spin. η is that tensor's asymmetry, from 0 to 1, and near 1 the sign of C_Q means little. Q is 2.85783 for ²H, −25.58 for ¹⁷O, 772 for ¹¹⁵In, 107 for ⁷¹Ga and 122 for ⁶⁷Zn, in mb (Pyykkö, Mol. Phys. 116, 1328, 2018), the last good to 8%. The cores are frozen, so their polarisation is left out. The atoms described are any H, any hydroxyl's O, the nearest metal to any H on metal and, where electrons are trapped, the nearby metal or pair of metals whose spheres gain most s electrons in r²SCAN. Beside an H, those must also match the metals that hold the electrons in our DFT code. If that leaves no O or no metal, the most changed one is added, which is that within 4 Å whose 1s level the defect moves most, up or down. In, Ga and Zn count as bonded to O within 2.65, 2.35 and 2.5 Å, and to H within 2.45, 2.2 and 2.25, and H to O within 1.3.", "film's_making": "The film is modelled by 8 cubic, periodic and stoichiometric cells of 180 atoms, with no surface and no hydrogen of their own. A learned potential cooled each from a melt, at 10 K/ps from 1,900 to 700 K, at no pressure. r²SCAN relaxed the cells to zero pressure, though a cube keeps a shear stress of about 1 GPa, and aged them: it put a vacancy (neutral, and +2) or a proton at each O, or a hydride beside each metal atom, relaxed, undid that and relaxed again, and kept any form that was over 0.04 eV lower with no O–O or metal–metal bond. A wider search can still find lower ones. A sputtered or ALD film isn't made so, and its structure may differ.", "known_errors": "Against PySCF's r²SCAN with all electrons in 11 small molecules, the gradients at In, Ga and Zn were on average 10 to 12% too small with the usual potentials, and 2 to 4% with semicore ones, which free the next s and p shells. With either they were about 4% too small at O, and 3% too large at H. In four cells of amorphous InGaZnO₄, semicore potentials raised In's by 10%, Ga's by 9% and Zn's by 4%. No value here is corrected for that. In five defects' cells with the usual potentials, a cutoff of 600 eV or four k-points moved an element's in r²SCAN by under 1% on average. No larger cell was tried, and no second code has repeated a film.", "lab_check": "Against seven measured couplings of Zn, Ga and O in crystalline oxides and hydroxides, r²SCAN's median miss was 20%, which misses our bar of 15%, LAK's 20% and HSE06's 18%. r²SCAN's were 20 to 26% too small at three Ga, 43% at the one Zn, and up to 17% too large at three O. With semicore potentials, which we tried afterwards, its median miss was 18%. We found none at In or H, or in a film.", "series": "Quadrupole couplings: oxygen vacancies in amorphous In–Ga oxide (In:Ga = 3:1)", "cell": {"name": "cell 1, site 87", "atoms_with_no_defect": "In54 Ga18 O108", "side_Å": 13.27, "film's_density_g/cm³": 6.51}, "charge": "0", "metals_about_the_vacant_site_in_the_perfect_film": "In2Ga", "atoms_within_4_Å_of_the_defect_or_described_below,_by_their_numbers_in_this_cell,_xyz_in_Å": "the vacant site: 0.00 0.00 0.00; Ga 68: -1.12 1.13 -0.27; In 2: -1.00 -1.65 -0.30; In 1: 1.09 -0.51 2.32; O 117: 0.86 -2.23 -1.18; O 136: 0.16 -2.36 1.56; In 49: 1.50 -0.69 -2.35; O 139: -0.61 2.88 0.18; O 163: -1.79 1.13 -2.11; O 85: 1.53 1.54 2.26; O 144: -2.87 1.31 0.50; O 116: -2.84 -1.32 0.66; O 137: 2.79 -1.16 1.13; O 174: 1.19 1.25 -2.95; O 86: 3.17 1.35 -0.87; O 106: -0.54 -0.01 3.58; O 78: -1.82 -1.85 -2.53; In 13: 2.01 -3.05 0.48; In 38: 0.40 3.33 2.03", "about_this_form": ["In r²SCAN this form's highest filled level lies 0.3 to 0.7 eV under the conduction edge. ", "The perfect film here is a lower form of the cell, to which the search for this defect led."], "nuclei": [{"nucleus": "¹⁷O of atom 106", "is": "the most changed O within 4 Å", "neighbours_(and_how_many_O_each_metal_has)": "Ga at 1.83 Å (4 O), In at 2.12 Å (5 O), In at 2.14 Å (6 O)", "from_the_defect_Å": 3.62, "in_the_perfect_film": "Ga at 1.91 Å (5 O), In at 2.23 Å (6 O), In at 2.25 Å (6 O), In at 2.36 Å (5 O)", "moved_from_there_Å": 0.31, "in_the_perfect_film_in_r²SCAN": {"C_Q_MHz": -2.02, "η": 0.97}, "C_Q_MHz": {"r²SCAN": 5.57, "LAK": 5.2, "HSE06": 5.81}, "η": {"r²SCAN": 0.31, "LAK": 0.37, "HSE06": 0.28}}, {"nucleus": "⁷¹Ga of atom 68", "is": "a metal with a share of the trapped electrons", "neighbours": "O at 1.88, 1.92 and 1.96 Å; nearest metal In at 2.78 Å", "from_the_defect_Å": 1.61, "in_the_perfect_film": "O at 1.83, 1.83, 1.86 and 1.88 Å; nearest metal In at 3.25 Å", "moved_from_there_Å": 0.3, "s_electrons_gained_in_r²SCAN": 0.11, "in_the_perfect_film_in_r²SCAN": {"C_Q_MHz": 16.4, "η": 0.89}, "C_Q_MHz": {"r²SCAN": -21.6, "LAK": -23.2, "HSE06": -22.8}, "η": {"r²SCAN": 0.51, "LAK": 0.49, "HSE06": 0.49}}, {"nucleus": "¹¹⁵In of atom 2", "is": "a metal with a share of the trapped electrons", "neighbours": "O at 2.11, 2.13, 2.23, 2.31 and 2.38 Å; nearest metal Ga at 2.78 Å", "from_the_defect_Å": 1.95, "in_the_perfect_film": "O at 2.12, 2.14, 2.14, 2.17, 2.27 and 2.32 Å; nearest metal Ga at 3.01 Å", "moved_from_there_Å": 0.19, "s_electrons_gained_in_r²SCAN": 0.05, "in_the_perfect_film_in_r²SCAN": {"C_Q_MHz": 245, "η": 0.62}, "C_Q_MHz": {"r²SCAN": 260, "LAK": 266, "HSE06": 278}, "η": {"r²SCAN": 0.57, "LAK": 0.48, "HSE06": 0.53}}], "other_atoms_within_4_Å": {"columns": "the atom (and its neighbours), its distance from the defect in Å, C_Q in MHz in the perfect film in r²SCAN, the same here in r²SCAN, LAK and HSE06, and η here in r²SCAN", "rows": ["In 1 (5 O, was 6 O) 2.62 168 231 230 244 0.41", "O 117 (In3) 2.66 2.64 3.66 3.42 3.88 0.73", "O 136 (In4) 2.83 -1.91 -2.10 -1.97 -2.21 0.32", "In 49 (4 O) 2.87 -323 -268 -265 -287 0.38", "O 139 (In2Ga) 2.95 5.39 5.83 5.35 6.07 0.38", "O 163 (InGa2) 2.99 5.38 4.77 4.51 5.01 0.64", "O 85 (In3) 3.13 5.15 5.43 5.10 5.69 0.57", "O 144 (In2Ga2, was In2Ga) 3.19 5.45 2.87 2.68 2.99 0.30", "O 116 (InGa2) 3.20 3.96 3.98 3.62 4.16 0.64", "O 137 (In4) 3.23 3.92 3.52 3.27 3.70 0.68", "O 174 (In2Ga) 3.41 5.92 6.06 5.56 6.34 0.42", "O 86 (In2Ga) 3.56 5.46 5.43 5.09 5.65 0.38", "O 78 (In3Ga) 3.63 -2.40 -2.32 -2.23 -2.40 0.46", "In 13 (6 O) 3.68 218 220 219 232 0.68", "In 38 (6 O, was 5 O) 3.92 -144 116 115 121 0.55"]}, "run_times": ["r²SCAN ground state, with core levels and field gradients, in VASP, 2 runs (179 to 180 atoms): 702 to 870 s each on 16 vCPUs (AMD EPYC, Intel Xeon).", "LAK ground state, with core levels and field gradients, in VASP (179 atoms): 1,841 s on 16 vCPUs (AMD EPYC).", "HSE06 ground state, with core levels and field gradients, in VASP (179 atoms): 3,658 s on 16 vCPUs (AMD EPYC)."]}